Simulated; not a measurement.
{"material": "amorphous Ta₄₄Ti₃₀Si₂₁La₅ oxide", "nominal_atomic_percent": {"La": 1.56, "O": 68.7, "Si": 6.57, "Ta": 13.77, "Ti": 9.39}, "how_its_cells_were_made": "The learned potential PET-MAD-S 1.6 cooled 6 melts of about 100 atoms (starting temperature 4100 to 4400 K) at 91 to 97 K/ps, with its pressure corrected to DFT's, to 45% of their starting temperature, and then to 300 K in a few ps. VASP, in r²SCAN+rVV10 without spin, then relaxed each glass's atoms and volume at 0 K. Springs kept the hot anions from pairing. So fast a quench leaves more disorder than a real glass has, and the composition may really crystallise or unmix.", "cell": "Number 1 of 6. One cell's values scatter about the glass's.", "atoms_in_the_cell": {"La": 2, "O": 70, "Si": 7, "Ta": 14, "Ti": 9}, "structure": {"method": "A learned potential's quench, last relaxed in r²SCAN+rVV10 by our DFT code.", "cubic_cell_side_angstrom": 11.018, "positions_angstrom": {"La": [[3.67, 1.72, 2.3], [1.46, 3.84, 5.66]], "O": [[5.83, 5.25, 8.08], [1.13, 2.13, 10.89], [6.35, 3.91, 10.32], [4.54, 3.62, 4.29], [10.18, 2.19, 9.08], [4.21, 0.11, 8.57], [10.76, 10.63, 11.02], [0.89, 6.95, 0.41], [1.83, 4.89, 1.9], [6.02, 0.92, 10.43], [7.01, 8.27, 8.93], [10.37, 5.23, 1.01], [8.59, 3.06, 3.04], [5.11, 9.54, 10.47], [4.32, 4.04, 1.73], [8.49, 6.84, 5.18], [10.65, 2.55, 6.33], [1.44, 9.98, 4.36], [8.89, 6.26, 2.72], [2.57, 8.4, 2.61], [1.68, 0.33, 9.11], [8.09, 10.79, 0.98], [10.84, 8.2, 5.01], [8.47, 10.41, 9.53], [8.31, 2.21, 0.52], [6.94, 4.68, 4.54], [3.39, 2.36, 6.25], [9.99, 0.81, 2.62], [8.57, 4.24, 7.25], [1.82, 0.27, 6.61], [5.39, 8.06, 1.68], [8.68, 5.55, 10.14], [5.93, 7.63, 6.63], [7.51, 2.17, 8.73], [9.81, 8.19, 9.96], [6.78, 5.0, 1.92], [0.29, 4.48, 9.7], [5.97, 6.54, 10.43], [1.12, 7.03, 8.98], [5.91, 6.96, 3.98], [1.55, 1.98, 3.95], [8.4, 1.01, 6.6], [3.94, 6.19, 2.85], [1.65, 0.3, 1.95], [0.45, 6.82, 3.02], [1.73, 6.22, 5.15], [2.2, 9.29, 10.73], [10.42, 9.7, 7.58], [9.11, 7.11, 7.63], [10.18, 8.91, 2.05], [3.84, 7.55, 8.86], [3.38, 6.21, 0.22], [8.17, 8.86, 3.7], [0.15, 5.47, 7.06], [3.58, 8.12, 4.86], [1.77, 8.44, 6.56], [7.92, 8.12, 0.69], [1.65, 2.75, 8.3], [4.52, 10.54, 2.89], [5.97, 2.95, 6.55], [10.2, 10.87, 5.07], [4.31, 2.65, 8.74], [5.1, 1.12, 4.8], [2.85, 5.3, 7.24], [9.97, 4.77, 4.84], [6.27, 1.2, 2.52], [3.56, 0.63, 0.12], [5.87, 9.58, 4.49], [7.65, 0.32, 4.22], [8.07, 9.49, 6.29]], "Si": [[0.59, 2.89, 9.55], [5.93, 0.11, 3.8], [8.62, 10.86, 5.5], [4.7, 0.03, 10.13], [0.62, 5.96, 1.68], [4.82, 2.55, 5.51], [3.36, 5.33, 1.58]], "Ta": [[8.23, 1.42, 2.23], [5.61, 7.08, 8.39], [5.54, 5.08, 3.33], [0.6, 0.46, 3.54], [5.93, 3.35, 8.46], [2.82, 1.26, 7.86], [6.99, 8.08, 5.09], [2.41, 7.54, 10.22], [9.69, 7.76, 3.57], [1.51, 0.16, 10.95], [4.29, 8.58, 3.19], [9.33, 9.42, 0.46], [8.93, 8.83, 8.33], [9.24, 2.47, 7.44]], "Ti": [[9.48, 5.66, 6.5], [0.7, 9.84, 6.23], [10.45, 5.95, 10.29], [6.22, 8.26, 0.16], [1.78, 7.86, 4.38], [8.57, 4.76, 3.7], [7.15, 5.23, 0.06], [1.72, 6.55, 7.12], [7.78, 1.01, 10.22]]}}, "density": {"method": "The volume that VASP's r²SCAN+rVV10 gave after the learned potential's quench.", "known_error": "It was 4% from the measured density (root mean square) in 45 oxide glasses and dense films.", "g_per_cm3": 5.66}, "thermal_conductivity": {"method": "Calculated by the harmonic theory of Allen and Feldman, in r²SCAN+rVV10 without spin, by our plane-wave PAW DFT code. That relaxed the cell's atoms again at its volume, to 0.003 eV/Å, and found its force constants by perturbation theory, at 500 eV and Γ. They were interpolated to 4×4×4 wavevectors, with the long-ranged forces of the Born charges. A mode's diffusivity sums its couplings to the others by the heat flux, and we gave that sum's delta function a Gaussian's standard deviation of 1.2 meV, which is four spacings of the lower half of the modes. The modes have Bose–Einstein statistics, and the structure is frozen at every temperature. Anharmonicity, the long free paths of sound waves, any electrons' heat and a film's interfaces are left out.", "known_error": "It usually reads low, and it failed its check on films. For about 55 bulk oxide glasses at room temperature, it gave a median 0.8 of the measured value, and 0.65 to 1.1 for eight in ten. About a quarter of those were measured as diffusivities, which we multiplied by our own heat capacities. For 19 oxide and nitride films the median was 0.8 too, but that range was 0.5 to 1.6, and it predicted the changes between one laboratory's films no better than assuming none. In–Zn and In–Ga–Zn oxides read 0.45 to 0.75, and no oxide of Hf or Zr could be checked. Other temperatures are nearly unchecked, and the cold values can be much lower still, as Si₃N₄'s was at 100 K.", "at_300_k_w_per_m_k": 0.726, "along_x_y_and_z_at_300_k_w_per_m_k": [0.745, 0.715, 0.718], "by_temperature_w_per_m_k": {"100 K": 0.369, "150 K": 0.503, "200 K": 0.6, "250 K": 0.672, "300 K": 0.726, "400 K": 0.8, "500 K": 0.844, "600 K": 0.872}}, "dielectric_response": {"method": "Perturbation theory in r²SCAN+rVV10 by our DFT code, on a shifted 2×2×2 mesh, with the ions' part from the harmonic modes at Γ. One soft mode can dominate that part in a cell.", "known_error": "These weren't themselves checked against measurements. In 356 oxide cells both constants were a median 2% above those of a method in VASP, whose static constant erred by about 25% against measured oxides. That one was 1.6 to 1.8 times too high for five of nine films with much La or Zr, and only 0.4 to 0.6 of the four highest measured constants, those of Nb₂O₅, SrTa₂O₆, LaLuO₃ and a bismuth borate.", "electronic_dielectric_constant": 4.1, "static_dielectric_constant": 17.6, "mean_born_charges_e": {"La": 4.54, "O": -2.35, "Si": 3.77, "Ta": 6.17, "Ti": 4.75}}, "run_times": ["r²SCAN+rVV10 relaxation, perturbation theory with a field and Allen–Feldman sums in our DFT code (102 atoms): 628 s on 16 vCPUs (AMD EPYC)."]}